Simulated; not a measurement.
{"formula": "Rb3(B12H12)At", "space_group": "R-3m", "property": "refractive index and optical absorption", "method": {"name": "r²SCAN with spin–orbit coupling, by independent particles, with the shift that would give HSE06's gap without the coupling, and without excitons, local fields or phonons", "program": "dft", "known_error": "In our tests it missed 15 measured gaps of compounds of Tl, Pb or Bi by 0.4 eV on average, mostly too low, and eight refractive indices were 4% too high."}, "notes": ["Each transition is smeared by 0.1 eV, which limits how well an onset is placed.", "The onsets rest on HSE06's gap, which is too narrow in such halides, and leave out excitons, which lower a real edge and so take back part of that error. In our tests on five, that gap lay from 1.5 eV under the measured edge of absorption to 0.3 above it.", "The remaining notes are on the crystal's structure and ground state.", "Nearly all the compounds of At from which the hull is built are copies of like elements' compounds, so a missing competing phase is likelier than usual.", "Spin–orbit coupling, left out unless a result names it, is strong in At. In our r²SCAN tests it raised four astatides' formation energies by 0.2 eV per At atom, lowered KAtF₄'s by as much, and narrowed the astatides' gaps by up to 0.9 eV.", "The gap in r²SCAN is typically 20 to 30% too narrow, by our tests.", "With spin–orbit coupling a gap in r²SCAN is usually too narrow, so it needn't be nearer the real one than the gap without."], "structure": {"cell": {"a": 10.507, "c": 11.559}, "sites": [["Rb", "9d", 0.5, 0, 0.5], ["B", "18h", 0.0563, 0.9437, 0.3837], ["B", "18h", 0.0912, 0.9088, 0.5275], ["H", "18h", 0.0964, 0.9036, 0.3015], ["H", "18h", 0.1559, 0.8441, 0.5478], ["At", "3a", 0, 0, 0]], "relaxed_in": "r²SCAN", "starting_structure": "a guess, made by putting other elements into another crystal's structure, with its cell estimated from like compounds, by learned potentials and a fit to DFT's volumes"}, "values": {"refractive_index_at_long_wavelengths": 1.79, "electronic_permittivity": 3.21, "refractive_index_at_589_nm": 1.83, "refractive_index_at_589_nm_by_polarisation": {"across c": 1.83, "along c": 1.82}, "birefringence_at_long_wavelengths": 0.01, "birefringence_at_589_nm": 0.012, "abbe_number": 33, "onset_of_direct_absorption_at_1_per_μm_eV": 4.64, "onset_above_band_gap_eV": 0.09, "onset_of_direct_absorption_at_10_per_μm_eV": 5.69, "direct_absorption_at_589_nm_per_μm": 0, "efficiency_of_an_ideal_solar_cell_0.5_μm_thick_by_direct_absorption_percent": 0.0}, "ground_state": {"method": "r²SCAN", "program": "dft", "energy_above_hull_meV_per_atom": 6, "magnetic_order": "none"}, "notes_on_the_results": {"notes": ["Every transition is moved up by 0.51 eV, which without the coupling would make the least direct gap 5.25 eV, as in HSE06. The coupling narrows r²SCAN's least direct gap by 0.70 eV, to 4.04 eV, which the shift makes 4.55 eV. It narrows r²SCAN's band gap by 0.70 eV, and the same change turns the 5.25 eV in HSE06 into 4.55 eV.", "The polarisations' onsets lie close together: their spread, from where one reaches 1 per μm to where all do, is 0.01 eV.", "Up to 12 eV, the mean ε₂, smoothed by 0.1 eV, has peaks of 8.1 at 8.1 eV and 4.9 at 10.1 eV.", "Without the coupling, by the same functional and shift, absorption would reach 1 per μm at 5.36 eV, which is 0.11 eV above its band gap of 5.25 eV; the index at 589 nm would be 1.82; the Abbe number would be 35.5; a film's efficiency would be 0.0%."]}, "run_times": {"this_property": ["r²SCAN single point, 2 runs (28 atoms): 8 s (32 k-points) and 14 s (112 k-points) on 4 vCPUs (AMD EPYC).", "HSE06 single point with band energies (28 atoms, 3×3×3 k-mesh, bands at 4 k-points): 31 s on 16 vCPUs (AMD EPYC).", "r²SCAN+SOC single point with band energies (28 atoms, 32 k-points, with a search for the band edges over many further k-points): 2.0 min on 16 vCPUs (AMD EPYC).", "r²SCAN+SOC single point with independent-particle optics (28 atoms, 54 k-points, 3,456-point k-mesh for the optics, 162 empty bands): 38 min on 32 vCPUs (Intel Xeon).", "r²SCAN single point with independent-particle optics (28 atoms, 54 k-points, 3,456-point k-mesh for the optics, 81 empty bands): 4.1 min on 16 vCPUs (AMD EPYC).", "r²SCAN single point with independent-particle optics (28 atoms, 54 k-points, 81 empty bands, k·p interpolation between the k-points): 7.8 min on 4 vCPUs (AMD EPYC).", "Together these used 23 vCPU-hours."]}}